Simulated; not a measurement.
{"formula": "PaNi2H6", "space_group": "P6/mmm", "property": "optical response and colour of a metal", "method": {"name": "r²SCAN", "program": "dft", "known_error": "In our tests on 21 metals, its reflectance near 633 nm missed the measured one by 4 percentage points in the median, but by 19 to 28 in copper, TiN and AuAl₂, and in an earlier test by 38 in VN."}, "notes": ["The spectrum is that of independent particles, without local fields or spin–orbit coupling. The free electrons' damping isn't calculated, but taken as 0.1 eV. The transitions between bands are smeared by 0.1 eV, and their lifetimes, which would smooth peaks and dips, are left out.", "A reflectance is a flat surface's at normal incidence, and the colour is that of its mirror reflection in daylight. They and ε are means over polarisations. The film is free-standing and has that mean ε, and the sunlight is AM1.5G. The sphere is far smaller than the wavelength, and a value for a range is a mean over photon energy. The dip is the lowest clear local minimum from 390 to 750 nm, and its place is only rough.", "These are the figures of the magnetic order that is given, and can change much with that order. The plasma energy and colour can be far off if the moments are false. Correlation, which makes the electrons of a narrow f band heavier, is left out, so the real plasma energies are probably lower. r²SCAN misplaces the f levels of Pa, so the transitions from or to them are unreliable.", "The lowest plasmon is taken as the first energy at which ε₁ rises through zero with an ε₂ under 2, or under 5 if that zero is sharp. The strongest peak of energy loss can lie far higher. Over 8 eV ε₁ often grazes zero, so the plasmon can be many eV wide, and another zero could have counted. Its energy hasn't been tested against measurement.", "The remaining notes are on the crystal's structure and ground state.", "Few compounds of Pa have been made, so a missing competing phase is likelier than usual.", "A partly filled 5f shell has several states in r²SCAN, and a calculation can end in one that is up to 0.1 eV per atom above the lowest, with another gap and another ranking of the magnetic orders. In our tests, r²SCAN's volumes for metals with moments on uranium, plutonium or americium ran from 6% too small to 15% too large.", "The ground state's moments on protactinium are the spins alone, without the orbital moments that spin–orbit coupling brings. The real moments on protactinium, and their order, may be quite different, and in many such metals they vanish.", "DFT can miss strong correlation in the 5f bands of protactinium, so the real states at the Fermi level may be quite different.", "r²SCAN can give a metal moments that are too large, or that the real one lacks, and can choose the wrong order."], "values": {"unscreened_plasma_energy_of_free_electrons_eV": 2.94, "least_unscreened_plasma_energy_over_polarisations_eV": 2.57, "polarisation_of_plasmon_and_onset": "along c", "lowest_plasmon_eV": 14.87, "interband_onset_eV": null, "reflectance_percent": {"450 nm": 39, "550 nm": 40, "633 nm": 38, "650 nm": 37}, "permittivity_at_633_nm": {"ε1": 8.4, "ε2": 11}, "dip_in_reflectance": {"wavelength_nm": 670, "reflectance_percent": 36}, "interband_ε2": {"0.5 eV": 22, "0.75 eV": 16, "1 eV": 17, "1.25 eV": 13, "1.5 eV": 10, "2 eV": 11, "3 eV": 7.4, "5 eV": 4.5}, "colour_CIELAB": {"L*": 70, "a*": -3, "b*": 1, "C*": 3}, "sunlight_absorbed_by_an_opaque_piece_percent": 58, "daylight_through_a_10_nm_film_percent": 34, "width_of_hyperbolic_range_eV": 0.0, "absorption_of_a_small_sphere_in_water_um2_per_um3": {"400 to 700 nm": 18, "700 to 1350 nm": 7.8}, "mean_interband_ε2_from_800_to_2500_nm": 16}, "structure": {"cell": {"a": 4.356, "c": 4.135}, "sites": [["Pa", "1a", 0, 0, 0], ["Ni", "2d", "1/3", "2/3", 0.5], ["H", "6i", 0.5, 0, 0.2452]], "relaxed_in": "r²SCAN", "starting_structure": "a calculated one from the Alexandria database"}, "ground_state": {"method": "r²SCAN", "program": "dft", "energy_above_hull_meV_per_atom": 0, "magnetic_order": "ferromagnetic"}, "notes_on_the_results": {"notes": ["The free electrons' plasma energy is 2.94 eV (2.6 across c and 3.6 along c). The plasmon is given for light polarised along c, where the crystal conducts best. That polarisation's ε₁ first rises through zero at 1.75 eV, but with an ε₂ of 9.2 that is too damped to count as a plasmon. The lowest zero that is sharp, or has little loss, is the plasmon at 14.87 eV.", "Up to 8 eV, the mean ε₂ of the transitions between bands has local peaks of 22 at 0.5 eV and 13 at 2.4 eV. For light polarised along c, the ε₂ of the transitions between bands is already over 1 at 0.3 eV, the lowest energy that is looked at, so no onset is given. A clear window, in which it stays under 1 just above the plasmon, is looked for only where the plasmon lies under 5 eV.", "At 633 nm, depending on the polarisation, it reflects 40% across c and 35% along c, a contrast of 5 points.", "Between 0.5 and 5 eV, a small sphere of it in water absorbs with its most prominent peak at 4.80 eV, where its cross-section for each volume is 49 μm² per μm³ and ε is −0.15 + 5.8i for the polarisation that absorbs most. The sphere's plasmon needs ε₁ near −3.5 and a small ε₂.", "From 0.72 eV to 1.74 eV, ε₁ is negative for one polarisation and positive for another, and that is the widest of several such stretches. But to count as hyperbolic it has to be larger in size than ε₂ in both, and no such range is 0.05 eV wide. Within that stretch it comes nearest at 1.16 eV, where ε is 5.3 + 13i across c and −3.8 + 21i along c.", "The remaining notes are on the crystal's structure and ground state.", "Spin–orbit coupling takes the ground state's density of states at the Fermi level from 0.22 to 0.27 per eV per atom."]}, "run_times": {"this_property": ["r²SCAN single point with independent-particle optics (9 atoms, 12×12×12 k-mesh, 48 empty bands, k·p interpolation between the k-points, spin-polarised): 21 min on 4 vCPUs (Intel Xeon)."]}}